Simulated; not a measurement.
{"formula": "Y3CuSnS7", "space_group": "P6_3", "property": "pair of antisites", "of": {"defect": "Sn and Y on each other's sites", "charge": 0}, "method": {"name": "r²SCAN supercell, relaxed in a fixed cell", "program": "dft", "known_error": "It wasn't checked against measurement; in our tests larger cells changed it by up to 0.52 eV, and may change it by more where the two atoms aren't neighbours or leave their sites."}, "notes": ["Two nearby atoms of unlike elements, from among Cu, Sn and Y, were exchanged in a supercell of 72 atoms that repeats every 11.6 Å, and all atoms were relaxed in the fixed cell.", "Only the neutral defect was calculated, though in a crystal with a gap a charged one may cost less.", "The values leave out spin–orbit coupling.", "The remaining notes are on the crystal's structure and ground state.", "r²SCAN puts Cu's and Ag's filled d levels too high, so such a compound's gap is typically 0.6 to 1.1 eV too narrow, and can close."], "values": {"energy_to_exchange_two_nearby_atoms_eV": 2.46}, "structure": {"cell": {"a": 9.736, "c": 6.259}, "sites": [["Y", "6c", 0.1526, 0.3602, 0], ["Cu", "2a", 0, 0, 0.3847], ["Sn", "2b", "1/3", "2/3", 0.5648], ["S", "2b", "1/3", "2/3", 0.184], ["S", "6c", 0.0831, 0.5612, 0.7449], ["S", "6c", 0.1161, 0.2607, 0.4173]], "relaxed_in": "r²SCAN", "starting_structure": "a calculated one from the Materials Project"}, "ground_state": {"method": "r²SCAN", "program": "dft", "energy_above_hull_meV_per_atom": 15, "magnetic_order": "none"}, "notes_on_the_results": {"notes": ["The cheapest pair is Sn–Y (3.76 Å), whose exchange takes 2.46 eV.", "The mean distance to the atoms that were nearest to each site goes from 2.40 to 2.59 Å with Y on Sn's site (4 S) and from 2.82 to 2.75 Å with Sn on Y's site (6 S, which end at 2.53 to 3.55 Å). Those atoms are each site's nearest before the swap, and needn't be so afterwards.", "The crystal's gap in r²SCAN is 1.84 eV, and the swap leaves 2.0 empty states in it, about 1.0 eV above the valence band.", "A learned potential (PET-OMat) gave DFT its first guesses, and found no other low minimum by pushing the atoms around this pair, leaving aside any in which it goes back. Also relaxed: Cu–Y (3.13 Å), 0.06 eV higher; Cu–Sn (5.73 Å), 0.09 eV higher; Cu–Sn (5.97 Å) from its first guess, 0.33 eV higher; Cu–Sn (5.97 Å) from a pushed guess, 0.41 eV higher."]}, "run_times": {"this_property": ["The learned potential PET-OMat, relaxations of a supercell with an antisite pair (72 atoms, 4 defect positions): 51 s on 16 vCPUs (Intel Xeon).", "r²SCAN relaxation in a fixed cell, 6 runs (72 atoms, 4 k-points): from 21 s (5 steps) to 2.6 min (13 steps) on 16 vCPUs, summing to 6.2 min.", "r²SCAN single point, 13 runs (72 atoms): from 21 s (4 k-points, spin-polarised) to 2.7 min (3×3×3 k-mesh) on 16 vCPUs, summing to 15 min.", "r²SCAN single point, 2 runs (24 atoms): 15 s (12 k-points) and 54 s (81 k-points) on 4 vCPUs (Intel Xeon).", "Together these used 5.9 vCPU-hours.", "Its runs, timed or not, include those on the perfect crystal."]}}